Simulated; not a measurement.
{"formula": "BaSnO3", "space_group": "R-3m", "property": "effective masses", "method": {"name": "r²SCAN without spin–orbit coupling or phonons, as the bare bands' conductivity masses, averaged over each edge's carriers at 300 K", "program": "The DFT code and BoltzTraP2 26.3.1", "known_error": "In our tests against HSE06 with spin–orbit coupling, r²SCAN's mean masses were 8% off for the electrons of 12 semiconductors and 13% off for the holes of nine, which were mostly too light."}, "notes": ["A carrier's mass is the harmonic mean over directions.", "The distance to the next band is the least at one k-point, among the states within 0.1 eV of the edge.", "Spin–orbit coupling on its heavy atoms can change the masses markedly.", "Coordinates of k are in the reciprocal axes of the conventional cell.", "The remaining notes are on the crystal's structure and ground state.", "The gap in r²SCAN is typically 20 to 30% too narrow, by our tests."], "structure": {"cell": {"a": 5.927, "c": 22.816}, "sites": [["Ba", "3a", 0, 0, 0], ["Ba", "6c", 0, 0, 0.2131], ["Sn", "3b", 0, 0, 0.5], ["Sn", "6c", 0, 0, 0.3797], ["O", "9e", 0.5, 0, 0], ["O", "18h", 0.1545, 0.8455, 0.5584]], "relaxed_in": "r²SCAN", "starting_structure": "a calculated one from the Open Quantum Materials Database"}, "values": {"electron_mass_mₑ": 0.34, "electron_masses_by_direction_mₑ": {"in the ab plane": 0.33, "along c": 0.37}, "electron_density_of_states_mass_mₑ": 0.34, "effective_density_of_conduction_states_at_300_K_per_cm3": 4.9e+18, "conduction_bottom_at": "Γ", "distance_to_the_next_conduction_band_eV": 2.16, "hole_mass_mₑ": 2.3, "hole_masses_by_direction_mₑ": {"in the ab plane": 1.8, "along c": 5.7}, "hole_density_of_states_mass_mₑ": 5.9, "effective_density_of_valence_states_at_300_K_per_cm3": 3.6e+20, "valence_top_at": "zone-boundary point k = (0, 0, 1.5)", "distance_to_the_next_valence_band_eV": 0.01}, "measured": ["Measured on BaSnO3 (cubic perovskite, Pm-3m): electron mass 0.19 m_e (film, 1.6e+19 carriers per cm³, at or below this carrier density).", "Measured on BaSnO3 (cubic perovskite, Pm-3m): electron mass 0.19 m_e (film, 1.6e+19 carriers per cm³, n-type, at or below this carrier density).", "Measured on BaSnO3 (Pm-3m): electron mass 0.4 m_e (film, 298 K, La-doped, epitaxial on (001) SrTiO3, from thermopower vs carrier density).", "Measured on BaSnO3 (cubic perovskite, Pm-3m): electron mass 0.19 m_e (film, 1.6e+19 carriers per cm³, n-type doped).", "Measured on BaSnO3 (cubic perovskite, Pm-3m): electron mass 0.36 m_e (film, 7.6e+20 carriers per cm³, degenerate n-type, raised by nonparabolicity).", "Measured on BaSnO3 (phase not stated): electron mass 0.19 m_e (film, La-doped, extrapolated to conduction band minimum, IR spectroscopy and ellipsometry).", "Measured on BaSnO3 (cubic perovskite, Pm-3m): electron mass 0.36 m_e (film, 7.6e+20 carriers per cm³, heavily n-type doped, nonparabolic band)."], "ground_state": {"method": "r²SCAN", "program": "dft", "energy_above_hull_meV_per_atom": 114, "magnetic_order": "none"}, "notes_on_the_results": {"notes": ["The remaining notes are on the crystal's structure and ground state.", "The crystal lies 114 meV per atom above another structure of this formula, a measured one (COD 1538370) in space group Pm-3m."]}, "run_times": {"this_property": ["r²SCAN single point with band energies (15 atoms, 49 k-points, bands at 32 k-points): 16 s on 4 vCPUs (AMD EPYC).", "r²SCAN single point with band energies, 5 runs (15 atoms, 49 k-points): from 9 s (bands at 101 k-points) to 23 s (bands at 320 k-points) on 16 vCPUs (AMD EPYC), summing to 68 s.", "BoltzTraP2, band interpolation and Boltzmann transport (15 atoms, 7 bands, 567 irreducible k-points): 23 s on 4 vCPUs (AMD EPYC).", "Together these used 21 vCPU-minutes."]}}